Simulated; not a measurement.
{"formula": "FePd3O6", "space_group": "Cmmm", "property": "band gap", "method": {"name": "HSE06, without phonons or spin–orbit coupling", "program": "dft", "known_error": "In our tests on 44 magnetic insulators of 3d metals, HSE06 missed the measured gap, mostly an edge of absorption, by 0.7 eV on average, and was usually too wide."}, "notes": ["Whether the gap is direct is judged in the zone of the magnetic cell, which is twice as large as the crystal's primitive cell and folds its bands.", "HSE06 can hold up moments and open a false gap in a compound that is really a metal, as many with one d electron or a mixed valence are.", "The remaining notes are on the crystal's structure and ground state.", "r²SCAN+U can choose the wrong magnetic order, or give one to a crystal that really has none."], "values": {"band_gap_eV": 0.59, "gap_type": "direct", "least_direct_gap_eV": 0.59, "sizes_of_the_largest_moments_within_atomic_spheres_μB": {"Fe": 3.55}}, "structure": {"cell": {"a": 7.118, "b": 9.962, "c": 3.109}, "sites": [["Fe", "2a", 0, 0, 0], ["Pd", "2b", 0.5, 0, 0], ["Pd", "4f", 0.25, 0.25, 0.5], ["O", "4j", 0, 0.1511, 0.5], ["O", "8p", 0.2094, 0.3734, 0]], "relaxed_in": "r²SCAN+U (U = 2.5 eV on Fe)", "starting_structure": "a calculated one from the Alexandria database"}, "ground_state": {"method": "r²SCAN+U", "program": "dft", "energy_above_hull_meV_per_atom": 23, "band_gap_eV": 0.38, "magnetic_order": "antiferromagnetic"}, "run_times": {"this_property": ["HSE06 single point with band energies, 2 runs (20 atoms, 45 k-points, bands at 9 k-points, spin-polarised): 60 to 86 s each on 16 vCPUs (AMD EPYC).", "PBEsol+U single point, 2 runs (20 atoms, 16 k-points, spin-polarised): 8 s each on 4 vCPUs (AMD EPYC).", "PBEsol+U search for the lowest filling of the orbitals (20 atoms, 16 k-points, spin-polarised, light settings): 26 s on 4 vCPUs (AMD EPYC).", "Together these used 42 vCPU-minutes."]}}